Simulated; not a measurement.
{"formula": "C11H13Br2N3Ni", "space_group": "P-1", "property": "band gap", "method": {"name": "HSE06, without phonons or spin–orbit coupling", "program": "dft", "known_error": "In our tests on 44 magnetic insulators of 3d metals, HSE06 missed the measured gap, mostly an edge of absorption, by 0.7 eV on average, and was usually too wide."}, "notes": ["Whether the gap is direct is judged in the zone of the magnetic cell, which is twice as large as the crystal's primitive cell and folds its bands.", "Excitations within a partly filled d shell can absorb light far below this gap.", "The remaining notes are on the crystal's structure and ground state.", "r²SCAN+rVV10 can choose the wrong magnetic order, or give one to a crystal that really has none."], "structure": {"cell": {"a": 7.368, "b": 8.63, "c": 10.758, "alpha": 72.03, "beta": 73.13, "gamma": 84.02}, "sites": [["N", "2i", 0.0365, 0.4289, 0.2003], ["N", "2i", 0.0657, 0.2675, 0.2097], ["N", "2i", 0.3304, 0.7301, 0.6565], ["H", "2i", 0.0408, 0.7624, 0.046], ["H", "2i", 0.0714, 0.5684, 0.5992], ["H", "2i", 0.1038, 0.3859, 0.724], ["H", "2i", 0.1786, 0.0181, 0.1015], ["H", "2i", 0.2046, 0.7365, 0.1416], ["H", "2i", 0.1968, 0.2685, 0.411], ["H", "2i", 0.2846, 0.7487, 0.9669], ["H", "2i", 0.2433, 0.5698, 0.3668], ["H", "2i", 0.3682, 0.1266, 0.9703], ["H", "2i", 0.3977, 0.4486, 0.9396], ["H", "2i", 0.3899, 0.0462, 0.1382], ["H", "2i", 0.4289, 0.3332, 0.6874], ["H", "2i", 0.4801, 0.0892, 0.3845], ["Ni", "2i", 0.1109, 0.8963, 0.648], ["C", "2i", 0.1073, 0.5184, 0.6963], ["C", "2i", 0.1653, 0.5221, 0.0929], ["C", "2i", 0.1738, 0.7013, 0.0604], ["C", "2i", 0.2141, 0.2589, 0.1044], ["C", "2i", 0.2799, 0.4159, 0.0293], ["C", "2i", 0.2917, 0.1034, 0.0773], ["C", "2i", 0.3046, 0.5714, 0.6764], ["C", "2i", 0.3358, 0.32, 0.3832], ["C", "2i", 0.362, 0.4842, 0.3601], ["C", "2i", 0.4553, 0.4605, 0.6705], ["C", "2i", 0.4933, 0.2175, 0.3716], ["Br", "2i", 0.1467, 0.8838, 0.4128], ["Br", "2i", 0.22, 0.0589, 0.7577]], "relaxed_in": "r²SCAN+rVV10", "starting_structure": "a measured one from the Crystallography Open Database"}, "values": {"band_gap_eV": 3.72, "gap_type": "direct", "least_direct_gap_eV": 3.72}, "ground_state": {"method": "r²SCAN+rVV10", "program": "dft", "energy_above_hull_meV_per_atom": 192, "band_gap_eV": 1.97, "magnetic_order": "antiferromagnetic"}, "run_times": {"this_property": ["HSE06 single point with band energies (120 atoms, 4 k-points, bands at 6 k-points, spin-polarised): 2.5 min on 32 vCPUs (Intel Xeon)."]}}